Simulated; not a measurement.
{"formula": "ScFe22B6", "space_group": "Fm-3m", "property": "electric field gradients and quadrupole couplings", "method": {"name": "r²SCAN", "program": "dft", "known_error": "In our tests on 74 crystals, none a known magnet or with a U, 83 quadrupole couplings lay typically 10% from the measured ones, but small ones can be far off, and in four salts with nearly degenerate d orbitals Fe's Mössbauer splittings were mostly 1.6 to 3 times too large."}, "notes": ["The gradients are for atoms at rest. Vzz is the tensor's principal value of largest size. A coupling is the size of eQVzz/h, for the isotope's tabulated quadrupole moment Q (Stone, IAEA, INDC(NDS)-0833, 2021). A site's number counts its element's sites in the structure's order.", "The gradients are those of the magnetic state, whose order, uneven filling of the orbitals or slight distortion can give a site a gradient or an asymmetry that the structure's symmetry forbids. Where it makes a site's atoms differ, the largest is given. An NQR line leaves out the hyperfine field of that order, which would split it.", "The remaining notes are on the crystal's structure and ground state.", "r²SCAN puts the magnetic metals Cr, Fe and Co too low in energy beside many of their compounds, so one that has been made can seem unstable, most of all where that element is among its competing phases.", "r²SCAN can give a metal moments that are too large, or that the real one lacks, and can choose the wrong order."], "caution": "Some of these results are doubtful; see the notes after them.", "structure": {"cell": {"a": 10.726}, "sites": [["Sc", "4a", 0, 0, 0], ["Fe", "8c", 0.25, 0.25, 0.25], ["Fe", "32f", 0.3839, 0.3839, 0.3839], ["Fe", "48h", 0, 0.1749, 0.1749], ["B", "24e", 0.2707, 0, 0]], "relaxed_in": "r²SCAN", "starting_structure": "a calculated one from the Alexandria database"}, "values": {"sites": {"Sc": {"Vzz_1e21_V_per_m2": 0.0}, "Fe1": {"Vzz_1e21_V_per_m2": 0.0}, "Fe2": {"Vzz_1e21_V_per_m2": 2.46, "asymmetry": 0.0}, "Fe3": {"Vzz_1e21_V_per_m2": 3.3, "asymmetry": 0.2}, "B": {"Vzz_1e21_V_per_m2": 0.32, "asymmetry": 0.0, "Vzz_axis": "along ⟨100⟩", "isotope": "11B", "quadrupole_coupling_size_MHz": 0.317, "highest_NQR_line_MHz": 0.158}}}, "ground_state": {"method": "r²SCAN", "program": "dft", "energy_above_hull_meV_per_atom": 65, "magnetic_order": "ferromagnetic"}, "notes_on_the_results": {"notes": ["Among the atoms of B, Vzz lies along 3 different directions.", "By Löwdin's projections, B's p orbital along the axis of Vzz holds 1.00 electrons, and the two across it 1.04 each on average. These counts move charge from anions to cations, so they compare only between sites with like neighbours, and to about 0.03 electron. In our tests an imbalance of under 0.2 electron followed the gradient poorly.", "At Fe2 and Fe3, a coarser mesh of k-points may change the gradient by up to a quarter, or by 0.04 × 10²¹ V/m² where it is small."]}, "run_times": {"this_property": ["r²SCAN single point with electric field gradients, 2 runs (29 atoms, spin-polarised): 19 s (6×6×6 k-mesh) and 67 s (7×7×7 k-mesh) on 16 vCPUs.", "r²SCAN single point (29 atoms, 7×7×7 k-mesh, spin-polarised): 29 s on 16 vCPUs (AMD EPYC).", "Together these used 31 vCPU-minutes."]}}